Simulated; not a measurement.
{"fragment": "cyclo[CH(Si)CHCHCHCH]", "formula": "SiC5H5", "face": "MnP-type RhSi(011)", "about": "Part of a network of reactions for the thermal atomic layer deposition of RhSi on itself. The slab was cut from the crystal at rev-vdW-DF2's lattice (a = 5.570, b = 3.107, c = 6.393 Å), and is 7.0 Å thick, with its lowest 50% of atoms held and Si outermost. In rev-vdW-DF2 it had the lowest surface energy of 38 endings of 9 low-index faces that aren't polar, each in its smallest cell, at chemical potentials midway between those of the film's equilibria with its two neighbouring solids. In rev-vdW-DF2's tests of this slab with Cl, CO and an adatom, a finer k-mesh than the energies' moved an energy of adsorption by up to 0.02 eV (1.2%), and more held layers by 0.05 eV (3.8%), where the percentages are of those energies' mean size. The film is taken to be this form of the crystal, though it may grow in another, or be amorphous.", "method": "Plane-wave PAW DFT. rev-vdW-DF2 made the structures and vibrations, from starts that learned potentials proposed, and r²SCAN+rVV10, optB88-vdW and RPBE are single points on those structures. optB88-vdW is close kin to rev-vdW-DF2, so their agreement shows little, and RPBE has no dispersion, so it binds large fragments too weakly. A star marks what is adsorbed. Each fragment is alone in its cell on a clean face, where a film that grows is crowded and rough. Energies are electronic, with no zero-point energy unless they say so. The slab is Rh48Si48, with its lowest 48 atoms held, in a cell of 1.58 nm² by 25 Å, with a dipole correction. Its k-mesh is 2×2 shifted for structures and 2×2 shifted for energies, which are extrapolated from a Gaussian smearing of 0.2 eV. Each energy had a search for lower electronic states. rev-vdW-DF2's also tested for a magnet, and the other methods have spin only where it found one. Free molecules and solids were relaxed in rev-vdW-DF2 too, in cells and meshes of their own, and each method has one cutoff for them and the slab. Atoms count as bonded within 1.22 times the sum of their covalent radii plus 0.1 Å, and hollows of different stacking aren't told apart. Wavenumbers are with the slab held still, so by the reduced mass the stretch of a bond to one of its atoms is too low, by up to about half where that atom is much the lighter.", "search": "The learned potential PET-MAD relaxed 112 starts, which were made by docking it at random sites. It then tried 96 changes to the lowest. Another learned potential relaxed 144 more starts. DFT relaxed 5 of the proposed structures.", "known_errors": ["Against 9 binding energies of H, O and small molecules on Ru, Rh and Ir, derived from measurements, the mean absolute error was 0.33 eV (29% of the mean size) in rev-vdW-DF2, 0.49 (43%) in r²SCAN+rVV10, 0.33 (29%) in optB88-vdW and 0.29 (25%) in RPBE. In rev-vdW-DF2, all of them were too strong. RPBE's error is mostly that of NH₃ and two alkanes, which it binds too weakly or not at all. In rev-vdW-DF2, 7 differences between them of over 0.2 eV (0.61 on average) were 25% off, and 100% had the right sign. So rev-vdW-DF2 missed our pass mark (0.2 eV and 25%, with differences under 50% off and 85% right in sign). Trends between faces are barely tested. No measured case had a halogen, a precursor or a large ligand, or was on Mo or a compound.", "A random 75 early fragments were searched again, about three times as hard and from another seed. In rev-vdW-DF2 that found a state over 0.1 eV lower (3% of a mean formation energy) in 6 of them, by at most 0.8 eV. The larger ones among them had had about 50 to 65 starts on PET-MAD, where later ones have 112."], "first_starts_that_became_something_else_on_PET-MAD": {"[CH]1[CH]2[CH]3[CH]4[CH]1[Si]234*": 9, "(Cp)* + Si*": 5, "[CH]12[CH]3[CH]4[CH]5[CH]1[Si]2345*": 2, "[CH]1[CH][CH]2[CH]3[CH]1[Si]23*": 2, "others": 4}, "formation_energy_eV": {"reaction": "SiH4(g) + 5 CH4(g) → cyclo[CH(Si)CHCHCHCH]* + 9.5 H2(g)", "rev-vdW-DF2": 4.46, "r²SCAN+rVV10": 5.2, "optB88-vdW": 4.57, "RPBE": 6.27, "range": "1.81 eV, 35% of their mean size (0.74 eV without RPBE)", "signs": "agree"}, "in_rev-vdW-DF2": {"bonded": "Si to 3 Rh and 2 Si; C to 1 Si (×2)", "bonds_to_the_slab_Å": {"Si1–Rh(s)": [2.3, 2.59, 2.7], "Si1–Si(s)": [2.73, 2.76], "C4–Si(s)": [1.95], "C10–Si(s)": [1.97]}, "own_bonds_Å": {"Si1–C2": 2.0, "C2–C4": 1.56, "C4–C6": 1.5, "C6–C8": 1.36, "C2–C10": 1.55, "C8–C10": 1.5}, "bader_charge_e": -0.61, "bader_charges_e": {"Si1": 0.99, "C2": -0.52, "C4": -0.58, "C6": -0.07, "C8": -0.08, "C10": -0.55}, "work_function_eV": {"clean": 4.84, "with_it": 4.46}, "d_band_centre_of_the_bonded_atoms_when_clean_eV": -2.07, "largest_move_of_a_slab_atom_Å": 0.28, "poses_and_their_eV_above_it_on_the_structures_mesh": [["Si to 3 Rh and 2 Si; C to 1 Si (×2)", 0.0], ["Si to 3 Rh and 3 Si; C to 1 Si (×2)", 0.27], ["Si to 3 Rh and 2 Si", 0.39]], "structure_Å": "Si1 0.00 0.00 0.99; C2 -1.47 0.05 2.34; H3 -1.07 -0.03 3.36; C4 -2.11 1.45 2.10; H5 -1.75 2.22 2.80; C6 -3.59 1.20 2.11; H7 -4.33 2.00 2.12; C8 -3.87 -0.13 2.19; H9 -4.88 -0.56 2.23; C10 -2.63 -0.97 2.13; H11 -2.60 -1.84 2.80; Si(s) 1.15 0.09 -1.49; Rh(s) -1.19 -0.30 -0.96; Rh(s) 0.49 2.14 -0.39; Rh(s) 0.86 -2.14 -0.40; Si(s) -1.80 1.95 0.24; Si(s) -2.96 -1.46 0.25"}, "run_times": ["a search for a fragment's poses with the learned potential PET-MAD (107 atoms): 1,056 s on 16 vCPUs (AMD EPYC).", "relaxations with a learned potential, and not DFT (107 atoms): 26 s on one shared H100.", "rev-vdW-DF2 relaxation of a slab, 6 runs (96 to 107 atoms): 34 to 314 s each on 16 vCPUs (AMD EPYC).", "rev-vdW-DF2 single point on a slab, with a search for lower electronic states, 3 runs (96 to 107 atoms): 30 to 221 s each on 16 vCPUs (AMD EPYC).", "r²SCAN+rVV10 single point on a slab, with a search for lower electronic states, 2 runs (96 to 107 atoms): 138 to 203 s each on 16 vCPUs (AMD EPYC).", "optB88-vdW single point on a slab, with a search for lower electronic states, 2 runs (96 to 107 atoms): 26 to 43 s each on 16 vCPUs (AMD EPYC).", "RPBE single point on a slab, with a search for lower electronic states, 2 runs (96 to 107 atoms): 19 to 30 s each on 16 vCPUs (AMD EPYC).", "rev-vdW-DF2 force constants of an adsorbate by finite differences in the DFT code, 2 runs (107 atoms): 637 to 1,115 s each on 16 vCPUs (AMD EPYC, Intel Xeon)."]}